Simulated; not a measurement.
{"formula": "Mn2CoAl", "space_group": "P4mm", "property": "magnetic ground state among collinear orders", "method": {"name": "r²SCAN", "program": "dft", "known_error": "On metals of V to Ni other than oxides and halides in our tests, it told rightly whether a magnet has a net moment or is an antiferromagnet in 82 of 96, made strong magnets' net moments 14% too large on average, and gave moments to 13 of 22 that have no magnetic order. Its competing phases and elements may have used any of our builds. Put on one zero, their energies agreed within 0.13 meV per atom in nine of ten, but about one magnetic run in fifty ended in another state."}, "notes": ["The moments are spins alone, and a site's is that within a sphere whose radius is about 0.4 of its atom's shortest bond.", "A label such as Mn1 counts that element's sites, in the structure's order.", "The polarisation is averaged over about 0.1 eV.", "Moments that are too large can reverse the polarisation's sign, as they do in iron.", "r²SCAN puts the magnetic metals Cr, Fe and Co too low in energy beside many of their compounds, so one that has been made can seem unstable, most of all where that element is among its competing phases.", "In our tests r²SCAN made most magnetic metals' net moments too large, a few by over half. A weak moment can be several times too large, and even a large one may not be real.", "r²SCAN's large moments on Mn made several metals' volumes over 5% too large in our tests."], "caution": "Some of these results are doubtful; see the notes after them.", "values": {"magnetic_order": "ferrimagnetic", "kind_of_order_is_decided_in_this_method": true, "net_moment_μB_per_formula_unit": 1.63, "magnetisation_T": 0.37, "site_moments_μB": {"Mn1": -3.2, "Mn2": 3.45, "Co": 1.45}, "spin_polarisation_at_fermi_level_percent": 55, "list_of_orders": [{"order": "the ground state's order (spins opposed in none of the Co–Mn2 pairs at 2.49 Å, all of the Mn1–Mn2 pairs at 2.63 Å, none of the Mn1–Mn1 pairs at 2.95 Å and all of the Co–Mn1 pairs at 2.97 Å)", "energy_meV_per_magnetic_atom": -142}, {"order": "spins opposed in none of the Co–Mn2 pairs at 2.49 Å, all of the Mn1–Mn2 pairs at 2.63 Å, none of the Mn1–Mn1 pairs at 2.95 Å and half of the Co–Mn1 pairs at 2.97 Å", "energy_meV_per_magnetic_atom": -115}, {"order": "spins opposed in none of the Co–Mn2 pairs at 2.49 Å, none of the Mn1–Mn2 pairs at 2.63 Å, none of the Mn1–Mn1 pairs at 2.95 Å and half of the Co–Mn1 pairs at 2.97 Å", "energy_meV_per_magnetic_atom": -2.4}, {"order": "parallel spins", "energy_meV_per_magnetic_atom": 0}]}, "measured": ["Measured on Mn2CoAl (F-43m): saturation moment per atom 0.5 μB (polycrystal, 5 K, SQUID magnetometry).", "Measured on Mn2CoAl (F-43m): saturation moment per atom 0.4875 μB (polycrystal, 5 K, SQUID).", "Measured on Mn2CoAl (inverse Heusler, F-43m): saturation moment per atom 0.5 μB."], "structure": {"cell": {"a": 2.963, "c": 5.829}, "sites": [["Mn", "1a", 0, 0, 0], ["Mn", "1b", 0.5, 0.5, 0.2563], ["Co", "1a", 0, 0, 0.4937], ["Al", "1b", 0.5, 0.5, 0.7214]], "relaxed_in": "r²SCAN", "starting_structure": "a calculated one from the Alexandria database"}, "ground_state": {"method": "r²SCAN", "program": "dft", "energy_above_hull_meV_per_atom": 37}, "notes_on_the_results": {"notes": ["By their coarse meshes of k-points, the list's energies can be several meV off.", "The crystal lies 37 meV per atom above another structure of this formula, one from our own calculations in space group Fm-3m.", "Another structure of this formula, one from the Materials Project in space group F-43m, lies 8 meV per atom below the crystal.", "Spins are parallel out to 2.51 Å, and opposed in all of the Mn1–Mn2 pairs at 2.57 Å and in all of the Co–Mn1 pairs at 2.88 Å.", "This is the lowest state found from 16 collinear starts. The list's distances and energies, per Mn or Co atom, are from rougher runs with fewer k-points, on the structure relaxed from parallel spins. With the two compared states relaxed and with the full k-points, this state lies 149 meV per Mn or Co atom below parallel spins. The list leaves out further states, from +15.9 up."]}}